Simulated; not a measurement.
{"formula": "K2BaInAs2", "space_group": "Pmc2_1", "property": "electric field gradients and quadrupole couplings", "method": {"name": "r²SCAN+rVV10", "program": "dft", "known_error": "In our tests on 74 crystals, 83 quadrupole couplings of various elements lay typically 10% from the measured ones, and within 25% four times in five, though small ones can be far off."}, "notes": ["The gradients are for atoms at rest. Vzz is the tensor's principal value of largest size. A coupling is the size of eQVzz/h, for the isotope's tabulated quadrupole moment Q (Stone, IAEA, INDC(NDS)-0833, 2021). A site's number counts its element's sites in the structure's order.", "Spin–orbit coupling is left out, which can move the gradients at and beside In. In our tests it moved some heavy elements' by next to nothing, and Bi's in Bi₂Se₃ by over half."], "caution": "Some of these results are doubtful; see the notes after them.", "values": {"sites": {"K1": {"Vzz_1e21_V_per_m2": -1.0, "asymmetry": 0.28, "isotope": "39K", "quadrupole_coupling_size_MHz": 1.45, "highest_NQR_line_MHz": 0.736}, "K2": {"Vzz_1e21_V_per_m2": -1.29, "asymmetry": 0.88, "isotope": "39K", "quadrupole_coupling_size_MHz": 1.87, "highest_NQR_line_MHz": 1.05}, "Ba": {"Vzz_1e21_V_per_m2": 14.9, "asymmetry": 0.2, "isotope": "137Ba", "quadrupole_coupling_size_MHz": 85.2, "highest_NQR_line_MHz": 42.9}, "In": {"Vzz_1e21_V_per_m2": 4.36, "asymmetry": 0.97, "isotope": "115In", "quadrupole_coupling_size_MHz": 81.4, "highest_NQR_line_MHz": 12.5}, "As1": {"Vzz_1e21_V_per_m2": -14.5, "asymmetry": 0.88, "Vzz_axis": "at 80° to its shortest bond (to In)", "isotope": "75As", "quadrupole_coupling_size_MHz": 109, "highest_NQR_line_MHz": 61.0}, "As2": {"Vzz_1e21_V_per_m2": 19.9, "asymmetry": 0.59, "Vzz_axis": "at 12° to its shortest bond (to In)", "isotope": "75As", "quadrupole_coupling_size_MHz": 150, "highest_NQR_line_MHz": 79.2}}}, "structure": {"cell": {"a": 4.604, "b": 9.204, "c": 9.073}, "sites": [["K", "2a", 0, 0.1804, 0], ["K", "2b", 0.5, 0.0814, 0.3245], ["Ba", "2a", 0, 0.4507, 0.3959], ["In", "2b", 0.5, 0.3081, 0.7066], ["As", "2a", 0, 0.1609, 0.6177], ["As", "2b", 0.5, 0.4111, 0.124]], "relaxed_in": "r²SCAN+rVV10", "starting_structure": "a calculated one from the Alexandria database"}, "ground_state": {"method": "r²SCAN+rVV10", "program": "dft", "energy_above_hull_meV_per_atom": 37, "magnetic_order": "none"}, "notes_on_the_results": {"notes": ["By Löwdin's projections, As1's p orbital along the axis of Vzz holds 1.55 electrons, and the two across it 1.29 each on average; As2's p orbital along the axis of Vzz holds 1.16 electrons, and the two across it 1.44 each on average. These counts move charge from anions to cations, so they compare only between sites with like neighbours, and to about 0.03 electron. In our tests such counts followed large changes of a gradient, but not always those of about 10%.", "At K1, K2, Ba and In, a coarser mesh of k-points may change the gradient by up to a quarter, or by 0.04 × 10²¹ V/m² where it is small.", "Where the asymmetry is near 1, Vzz's sign and axis say little."]}, "run_times": {"this_property": ["r²SCAN+rVV10 single point with electric field gradients, 2 runs (12 atoms): 27 s (224 k-points) and 59 s (500 k-points) on 16 vCPUs (Intel Xeon).", "r²SCAN+rVV10 single point (12 atoms, 224 k-points): 41 s on 16 vCPUs (Intel Xeon).", "Together these used 34 vCPU-minutes."]}}